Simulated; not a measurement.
{"formula": "NaCuZrTe3", "space_group": "Pnma", "property": "band gap under pressure", "method": {"name": "r²SCAN+rVV10, from cells of slightly less and more volume with the shape and atoms relaxed, at 0 K", "program": "dft", "known_error": "In our tests of r²SCAN on nine mostly stiff crystals without moments, the gap's dE/d ln V was on average 1.0 eV from the measured one and its dE/dP 7 meV per GPa, though a soft crystal's error per GPa can be many times that."}, "notes": ["The remaining notes are on the crystal's structure and ground state.", "r²SCAN+rVV10 puts Cu's and Ag's filled d levels too high, so such a compound's gap is typically 0.6 to 1.1 eV too narrow, and can close.", "With spin–orbit coupling a gap in r²SCAN+rVV10 is usually too narrow, so it needn't be nearer the real one than the gap without."], "caution": "Some of these results are doubtful; see the notes after them.", "structure": {"cell": {"a": 14.403, "b": 4.078, "c": 11.009}, "sites": [["Na", "4c", 0.2256, 0.25, 0.0506], ["Cu", "4c", 0.4928, 0.25, 0.5915], ["Zr", "4c", 0.0093, 0.25, 0.318], ["Te", "4c", 0.1053, 0.25, 0.5623], ["Te", "4c", 0.3584, 0.25, 0.7509], ["Te", "4c", 0.3922, 0.25, 0.386]], "relaxed_in": "r²SCAN+rVV10", "starting_structure": "a calculated one from the Materials Project"}, "values": {"gap_slope_with_pressure_meV_per_GPa": -29.1, "gap_slope_with_log_volume_eV": 0.87, "least_direct_gap_slope_with_log_volume_eV": 0.87, "hydrostatic_bulk_modulus_GPa": 29.8}, "ground_state": {"method": "r²SCAN+rVV10", "program": "dft", "energy_above_hull_meV_per_atom": 0, "band_gap_eV": 0.17, "band_gap_with_spin_orbit_eV": 0.0, "magnetic_order": "none"}, "notes_on_the_results": {"notes": ["With 1% less and more volume (steps of 0.01 in ln V), and the shape and atoms relaxed, the pressure changes by +0.31 and −0.29 GPa, which is a bulk modulus of 29.8 GPa. Each 1% of volume changes a by 0.65%, b by 0.17% and c by 0.18%.", "The r²SCAN+rVV10 gap changes by −9 meV when squeezed and by +9 meV when stretched, so dE/d ln V is 0.87 eV and dE/dP is −29.1 meV per GPa.", "The gap stays direct, so the least direct gap has nearly the same slope.", "A slope of under 1 eV in the volume is within the method's error, so even its sign is unsure.", "Spin–orbit coupling closes the gap in r²SCAN+rVV10, so these values, which leave it out, may be far off.", "The remaining notes are on the crystal's structure and ground state.", "Spin–orbit coupling takes the ground state's density of states at the Fermi level from 0.00 to 0.03 per eV per atom."]}, "run_times": {"this_property": ["r²SCAN+rVV10 relaxation in a fixed cell, 6 runs (24 atoms, 56 k-points): from 33 s (1 step) to 86 s (6 steps) on 16 vCPUs (Intel Xeon), summing to 5.4 min.", "r²SCAN+rVV10 single point with band energies, 3 runs (24 atoms): from 42 s (40 k-points, bands at 64 k-points) to 59 s (48 k-points, bands at 74 k-points) on 16 vCPUs (Intel Xeon), summing to 2.6 min.", "Together these used 2.2 vCPU-hours."]}}